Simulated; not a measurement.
{"formula": "C10H15N3O2", "space_group": "P2/c", "property": "Bader charges", "method": {"name": "r²SCAN+rVV10, with Bader's analysis of the density", "program": "our DFT code", "known_error": "In our tests on over 100 crystals, our DFT code's and VASP's mean charges of an element differed by 0.01 e in the median, and by about 0.3 e at most, in perchlorates, where our DFT code's match a calculation with all the electrons."}, "notes": ["Sites are numbered by element in the order of the structure's list, and are given only where an element's atoms differ by 0.05 e or more.", "A Bader charge is not an oxidation state: in a salt it's usually smaller, and in an alloy it also counts how the atoms share the space.", "Our own script averages the atoms' charges, and gives any maximum of the density on a bond between two like atoms of a non-metal or metalloid to those atoms."], "caution": "The crystal's structure or ground state is in some doubt; see the notes after the results.", "values": {"mean_charges_e": {"C": 0.21, "H": 0.09, "O": -0.56, "N": -0.79}, "charges_of_unlike_sites_e": {"C1": -0.06, "C2": 0.36, "C3": -0.03, "C4": 0.55, "C5": 0.38, "C6": -0.01, "H1": 0.07, "H2": 0.05, "H3": 0.5, "H4": 0.03, "H5": 0.01, "H6": 0.03, "H7": 0.04, "H8": 0.03, "N1": 0.2, "N2": -1.29}, "mean_basin_volumes_Å3": {"C": 9.1, "H": 5.9, "O": 16.4, "N": 11.5}}, "structure": {"cell": {"a": 4.988, "b": 9.024, "c": 11.368, "beta": 104.26}, "sites": [["C", "2e", 0, 0.0242, 0.25], ["C", "2e", 0, 0.714, 0.25], ["C", "4g", 0.1415, 0.05, 0.6775], ["C", "4g", 0.1439, 0.2057, 0.6736], ["C", "4g", 0.423, 0.1961, 0.5226], ["C", "4g", 0.4585, 0.3056, 0.052], ["H", "2e", 0, 0.1448, 0.25], ["H", "4g", 0.2508, -0.0113, 0.6223], ["H", "4g", 0.2673, 0.3861, 0.5976], ["H", "4g", 0.2784, 0.1209, 0.4628], ["H", "4g", 0.3132, 0.3812, -0.0062], ["H", "4g", 0.3454, 0.2484, 0.1092], ["H", "4g", 0.3775, 0.3699, 0.3884], ["H", "4g", 0.4123, 0.1274, 0.922], ["O", "4g", 0.1045, 0.4878, 0.1776], ["N", "2e", 0, 0.5588, 0.25], ["N", "4g", 0.2803, 0.2741, 0.6006]], "relaxed_in": "r²SCAN+rVV10", "starting_structure": "a measured one from the Crystallography Open Database"}, "ground_state": {"method": "r²SCAN+rVV10", "program": "our DFT code", "energy_above_hull_meV_per_atom": 248, "magnetic_order": "none"}, "notes_on_the_results": {"notes": ["The remaining notes are on the crystal's structure and ground state.", "Its volume ends 5% smaller than in the measured structure from which it began. The calculation leaves out thermal and zero-point expansion.", "In our tests on crystals of molecules, so narrow a gap in r²SCAN+rVV10 was typically 25 to 40% narrower than HSE06's, which may itself be too narrow."]}, "run_times": {"this_property": ["Our DFT code, r²SCAN+rVV10 single point with Bader charges (60 atoms, 90 k-points): 22 s on 16 vCPUs (AMD EPYC)."]}}